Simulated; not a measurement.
{"formula": "PbBi4Te7", "space_group": "P-3m1", "property": "dielectric response", "method": {"name": "r²SCAN perturbation theory for the field, and r²SCAN+rVV10 finite displacements for the vibrations, at 0 K", "program": "dft", "known_error": "In our tests of r²SCAN on salts of Pb or Bi, without spin–orbit coupling, the static permittivity was typically 17% from the measured one and up to 68% (12 crystals), and the electronic permittivity was typically 26% too low where it was over 10 (6 crystals)."}, "notes": ["The indices and the reflectance, at normal incidence, hold well below the gap and above the vibrations, and the polarisability is by Clausius and Mossotti's relation. A single permittivity is a mean over directions, and the single index and the reflectance follow from the mean electronic permittivity. The principal indices are listed lowest first, and the birefringence is their spread.", "Tensors have x along a and y in the plane of a and b, and a Born tensor is that of the atom at its site's listed position, with a row for each direction of the field. An element's sites are numbered in the structure's order.", "The listed frequencies are harmonic, at Γ and transverse, with each degenerate set given once. Stability away from Γ wasn't calculated.", "The remaining notes are on the crystal's structure and ground state.", "The ground state's two gaps alone don't show whether spin–orbit coupling has inverted the bands.", "Without spin–orbit coupling, the gap in r²SCAN+rVV10 of a compound of Pb, Bi or Po can be far wider than the real one, as it is in PbTe and Bi₂Te₃.", "With spin–orbit coupling a gap in r²SCAN+rVV10 is usually too narrow, unless the bands are inverted, so it needn't be nearer the real one than the gap without."], "caution": "Some of these results are doubtful; see the notes after them.", "structure": {"cell": {"a": 4.423, "c": 24.685}, "sites": [["Pb", "1a", 0, 0, 0], ["Bi", "2d", "1/3", "2/3", 0.1616], ["Bi", "2d", "1/3", "2/3", 0.4179], ["Te", "1b", 0, 0, 0.5], ["Te", "2c", 0, 0, 0.2299], ["Te", "2d", "1/3", "2/3", 0.651], ["Te", "2d", "1/3", "2/3", 0.9207]], "relaxed_in": "r²SCAN+rVV10", "starting_structure": "a calculated one from the Materials Project"}, "values": {"static_permittivity": 82.4, "electronic_permittivity": 24.2, "ionic_permittivity": 58.2, "refractive_index": 4.92, "principal_refractive_indices": [4.366, 5.178, 5.178], "birefringence": 0.812, "reflectance_below_the_gap": 0.439, "electronic_polarisability_Å3_per_formula_unit": 88.4, "static_permittivity_tensor": [[110, 0, 0], [0, 110, 0], [0, 0, 27.2]], "electronic_permittivity_tensor": [[26.8, 0, 0], [0, 26.8, 0], [0, 0, 19.1]], "born_charges_e": [{"site": "Pb", "mean": 5.25, "tensor": [[5.49, 0, 0], [0, 5.49, 0], [0, 0, 4.77]]}, {"site": "Bi1", "mean": 6.12, "tensor": [[7.53, 0, 0], [0, 7.53, 0], [0, 0, 3.29]]}, {"site": "Bi2", "mean": 6.05, "tensor": [[7.45, 0, 0], [0, 7.45, 0], [0, 0, 3.25]]}, {"site": "Te1", "mean": -5.49, "tensor": [[-5.99, 0, 0], [0, -5.99, 0], [0, 0, -4.49]]}, {"site": "Te2", "mean": -3.39, "tensor": [[-4.53, 0, 0], [0, -4.53, 0], [0, 0, -1.09]]}, {"site": "Te3", "mean": -3.28, "tensor": [[-4.42, 0, 0], [0, -4.42, 0], [0, 0, -1.0]]}, {"site": "Te4", "mean": -5.39, "tensor": [[-5.78, 0, 0], [0, -5.78, 0], [0, 0, -4.59]]}], "infrared_active_frequencies_cm-1": [14, 21, 48, 60, 73, 76, 103, 106, 108, 119, 137, 142], "permittivity_that_each_adds": [0.01, 0.0, 0.47, 53.2, 1.09, 0.02, 0.56, 2.25, 0.16, 0.22, 0.21, 0.0], "other_optical_frequencies_cm-1": [27, 38, 41, 58, 89, 104, 109, 115, 144, 144], "highest_polar_longitudinal_frequency_cm-1": 142}, "ground_state": {"method": "r²SCAN+rVV10", "program": "dft", "energy_above_hull_meV_per_atom": 1, "magnetic_order": "none"}, "notes_on_the_results": {"notes": ["The least direct gap is only 0.71 eV in r²SCAN+rVV10, whose gaps are usually too narrow, and spin–orbit coupling is left out, so the electronic permittivity and the figures that follow from it may be far off.", "Of the 58.2 that the ions add to the mean permittivity, 53.2 comes from the vibration at 60 cm⁻¹ (kinetic energy 57% Te, 29% Bi and 14% Pb). The lowest vibration that adds 0.1 or more is at 48 cm⁻¹ (57% Pb, 27% Bi and 15% Te), and adds 0.47. The polar vibrations' mean frequency, weighted by what each adds and taken over inverse squares, is 62 cm⁻¹.", "The lowest optical vibration's kinetic energy is 54% Bi and 36% Te, and the highest one's 53% Te and 47% Bi.", "The lowest frequency is too near zero to tell whether the crystal would distort, since for such a vibration a real one under 20 cm⁻¹ can't be told from an imaginary one.", "Spin–orbit coupling more than halves the gap in r²SCAN+rVV10, so these values, which leave it out, may be far off.", "The structure's symmetry forbids piezoelectricity."]}, "run_times": {"this_property": ["r²SCAN+rVV10 finite-difference Γ-point phonons with their ground state (12 atoms, 144 k-points): 2.2 min on 16 vCPUs (AMD EPYC).", "r²SCAN DFPT permittivity and Born charges with their ground state (12 atoms, 144 k-points, 288-point k-mesh for the density and further k-points of its own for the field's response): 2.4 min on 16 vCPUs (AMD EPYC).", "Together these used 74 vCPU-minutes."]}}